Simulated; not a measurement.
{"formula": "Ba4Mn3AmO12", "space_group": "R-3m", "property": "orbital make-up of the electronic states", "method": {"name": "r²SCAN+U (U = 1.7 eV on Mn), with Löwdin's projections of the states", "program": "our DFT code", "known_error": "In our tests on eleven compounds of Cr to Ni, VASP's U, which acts on other orbitals than our DFT code's, gave the d states 1 to 9 points more of the valence edge, in one made the lowest empty state another band's, and moved the d states' centre up by up to 0.4 eV and the anion's p down by up to 0.6 in the five where those were compared, while another choice of orbitals often changes a share by 10 to 60% of itself."}, "notes": ["Our DFT code projects the states on free atoms' orbitals, made orthogonal by Löwdin's method, and our own script averages over energy, so counts and shares are approximate.", "A shell's centre is the mean energy of the middle 80% of its filled states, over all its element's atoms, and its marks are the means around their 10% and 90% points. Its count includes its share of the bonds, so a formally empty shell has one too.", "What a shell has below the lowest energy that is counted, as in the 2s bands of N, O and F, is left out, so its count can be short.", "Energies are from the valence-band top, and states are counted down to −12 eV, or −17 for Ba 5p. A shell may have gaps between its marks, so its centre is a mean and needn't be a level. Weight in a distant band can pull a mark far out, and the centre too.", "The U lowers the filled states of the shell that it acts on and raises the empty ones, so these figures depend on its size.", "In reality the 5f states of Am are much changed by spin–orbit coupling and by correlation, which are left out, so their figures are only a rough guide.", "The shares of the highest filled and the lowest empty state are means over any states that are degenerate with them. Those within 0.3 eV can differ, since a flatter band nearby can outweigh that state.", "The rest of the states lies in shells that aren't named, such as most elements' outer s, or in no orbital, as between the atoms. Most metals' empty p shells aren't projected on, so their neighbours' counts and shares take in part of that weight.", "The empty d shell of Ba is projected on for the shares, and not for the counts.", "The d shells of Ba and Am are wide enough to take in part of the neighbours' states, so their weight in the filled states can be too high.", "These states are calculated without spin–orbit coupling, which would split Ba 5p.", "The remaining notes are on the crystal's structure and ground state.", "Nearly all the compounds of Am from which the hull is built are copies of like elements' compounds, so a missing competing phase is likelier than usual.", "A partly filled 5f shell has several states in r²SCAN, and a calculation can end in one that is up to 0.1 eV per atom above the lowest, with another gap and another ranking of the magnetic orders. In our tests against measurement, r²SCAN bound trivalent americium too weakly, by about 0.8 eV for each Am atom, and tetravalent by 0.4. So it can make americium divalent where it really isn't.", "The ground state's moments on americium are the spins alone, without the orbital moments that spin–orbit coupling brings. In trivalent americium, the usual kind, the orbital moment cancels the spin, so americium may really have no moment.", "r²SCAN puts the filled 5f levels of americium too high and the empty ones too low, so the real gap may be much wider than r²SCAN's, as it was by 1.5 to 2 eV in our tests of three dioxides.", "With spin–orbit coupling a gap in r²SCAN+U is usually too narrow, so it needn't be nearer the real one than the gap without.", "r²SCAN+U can choose the wrong magnetic order, or give one to a crystal that really has none."], "caution": "The crystal's structure or ground state is in some doubt; see the notes after the results.", "values": {"filled_shells": {"Ba 5p": {"electrons_per_atom": 5.9, "centre_eV": -11.39, "lower_mark_eV": -11.7, "upper_mark_eV": -10.5}, "Mn 3d": {"electrons_per_atom": 4.8, "centre_eV": -4.22, "lower_mark_eV": -5.8, "upper_mark_eV": -1.5}, "Am 6d": {"electrons_per_atom": 1.6, "centre_eV": -3.58, "lower_mark_eV": -8.3, "upper_mark_eV": -1.9}, "Am 5f": {"electrons_per_atom": 5.9, "centre_eV": -1.15, "lower_mark_eV": -3.3, "upper_mark_eV": -0.1}, "O 2p": {"electrons_per_atom": 5.0, "centre_eV": -2.76, "lower_mark_eV": -5.0, "upper_mark_eV": -1.1}}, "shares_within_0.3_eV_of_the_valence_band_top_percent": {"Am 5f": 59, "O 2p": 33, "Mn 3d": 4, "Ba 5d": 1, "the rest": 3}, "shares_within_0.3_eV_of_the_conduction_band_bottom_percent": {"Am 5f": 70, "O 2p": 18, "Mn 3d": 7, "Ba 5d": 1, "the rest": 4}, "shares_of_the_highest_filled_state_percent": {"Am 5f": 53, "O 2p": 36, "Mn 3d": 6, "the rest": 4}, "shares_of_the_lowest_empty_state_percent": {"Am 5f": 71, "O 2p": 17, "Mn 3d": 8, "the rest": 4}}, "structure": {"cell": {"a": 5.805, "c": 28.605}, "sites": [["Ba", "6c", 0, 0, 0.2174], ["Ba", "6c", 0, 0, 0.3691], ["Mn", "3a", 0, 0, 0], ["Mn", "6c", 0, 0, 0.0873], ["Am", "3b", 0, 0, 0.5], ["O", "18h", 0.1462, 0.8538, 0.9578], ["O", "18h", 0.157, 0.843, 0.1225]], "relaxed_in": "r²SCAN+U (U = 1.7 eV on Mn)", "starting_structure": "a guess, made by putting other elements into another crystal's structure, with its cell estimated from like compounds, by learned potentials and a fit to DFT's volumes"}, "ground_state": {"method": "r²SCAN+U", "program": "our DFT code", "energy_above_hull_meV_per_atom": 0, "magnetic_order": "antiferromagnetic"}, "notes_on_the_results": {"notes": ["The highest energy at which Ba 5p holds most of the states is −11.11 eV, and the next band begins 4.85 eV above that.", "The remaining notes are on the crystal's structure and ground state.", "In its magnetic order, a distortion strains the crystal by up to 0.3% and shifts atoms by up to 0.08 Å, which is averaged out in the structure that is given.", "The ground state's band edges weren't searched for again with spin–orbit coupling, so its gap with that may be too wide."]}, "run_times": {"this_property": ["Our DFT code, r²SCAN+U single point with density of states, 2 runs (40 atoms, 45 k-points, 360-point k-mesh for the density of states, spin-polarised): 4.7 to 7.2 min each on 16 vCPUs (Intel Xeon).", "Of these, the runs added for the analysis of the shells (methods run: r²SCAN+U) used 75 vCPU-minutes.", "Of these, the runs added for the analysis of the band edges (methods run: r²SCAN+U) used 1.9 vCPU-hours.", "A calculation may also rest on runs that weren't added for it."]}}